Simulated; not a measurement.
{"material": "HfO2 with Mo on 6.25% of the cation sites and compensating vacancies on 3.12% of the cation sites, stress-free", "series": ["Fluorite oxides with 2 Mo on cation sites and 1 cation vacancy, in a cell of 32 formula units, stress-free: the host changes", "HfO2 with 2n Mo on cation sites and n cation vacancies, in a cell of 32 formula units, stress-free: the number n changes"], "method": "Plane-wave PAW DFT in our DFT code, with static nuclei, in a neutral periodic cell of 32 formula units, Hf29Mo2O64. Structures were searched with the learned potential PET-MAD, which also proposed the steps, and relaxed on r²SCAN+rVV10's forces at the k-point (¼, ¼, ¼). Values in r²SCAN, PBEsol and LDA are each relaxed again in that functional, on its own lattice, and HSE06's are single points on the r²SCAN+rVV10 structures. Energies, gaps and charges are taken on four k-points that include Γ, after a search for lower electronic states, which also tries spin in the main method, and in the others if the gap is narrow. A gap is between the last filled and the first empty level there, a defect's included. The smooth cutoff is centred at 570 eV, or 510 eV in HSE06. The cell's edges are free and its angles held. The polar phase's long axis is a, its polar and spacer layers alternate along b, and its polar axis is c. Space groups are those of the pure oxides. The starting state was tested for a plateau by relaxing its atoms further, towards 0.001 eV/Å, and then its cell if they moved, and any fall of over 0.5 meV per formula unit was kept. The reversed states and any minimum on a route weren't tested so. The cations are in one fixed quasi-random arrangement. Coordinations are Hoppe's effective ones, with their weighted bond lengths. The dopants' and vacancies' sites aren't searched again in the reversed state, so it can differ in energy. Uniform reversal is a climbing elastic band on which the rows of anions along c are held in step, as is the ions' net shift along a and b. The atoms are otherwise free. A barrier is its top over the starting state. That top wasn't tested for a second unstable direction, so a lower way may lie beside it. The polarisation is half the charge that a reversal moves along c, by Berry phases. Those phases, and the images' and the reversed state's energies, are at (¼, ¼, ¼). The steepest slope is the field along c at which the band's own path would run downhill throughout. Nothing is relaxed in a field, so it only estimates the intrinsic coercive field. Real films switch by nuclei and moving walls, at lower fields. The free path holds no atoms, and its barrier depends on the cell's size. It was searched with PET-MAD, on which its way between the saddles rests. The other methods have only the saddle that is highest in the main one.", "known_errors": ["The checks against measurements give mean differences, for r²SCAN+rVV10 unless another method is named. Our marks were set beforehand. A value's is in brackets, and changes between compositions or stresses have to be within 50% of their size, with 80% going the right way.", "The polarisation by the tetragonal route, against spontaneous ones inferred from Y-doped HfO2 films: 12% off on 3 values (mark 20%). This met our marks.", "That polarisation, against √3 times the remanent one of (111) HfO2 films with Ce, Y or Zr: 2.1 times as large on 5 values (mark 20%); the changes are 46% off; 2 of 2 go the right way. This missed our marks. A remanent value counts only the part of a film that is polar and switches.", "The steepest slope of a uniform reversal's energy against its polarisation, on the route where it's least, against the coercive fields along c of (111) HfO2 films with Ce, Y or Zr: 7.7 times as large on 5 values (mark 50%). This missed our marks. Films switch by nuclei and moving walls.", "Barriers have no measured values. Other dopants weren't checked, nor the effects of vacancies or strain.", "VASP's r²SCAN+rVV10 differs by 4% on 22 barriers (of 74 meV per formula unit on average).", "In undoped crystals, on 24 barriers (of 106 meV per formula unit on average), the differences from the RPA are 5% for r²SCAN+rVV10, 7% for r²SCAN, 5% for PBEsol, 9% for LDA and 12% for HSE06.", "The free path is searched twice, the second time harder, and the lower sound one is kept. ", "Our DFT code warns that the Berry phases' mesh is coarse, but 2×2×4 k-points changed 15 polarisations by 0.3% at most.", "Another quasi-random arrangement of the dopants changed 48 uniform barriers by 11% on average, and 37 meV per formula unit at most."], "doubts": ["Some of these results are doubtful; see the notes after them."], "starting_state": {"r²SCAN+rVV10": {"a_b_c_A": [5.237, 4.997, 5.033], "volume_per_cation_site_A3": 32.93, "by_element": {"Mo": {"coordination": 5.5, "bond_A": 1.922, "bader_charge_e": 2.85}, "Hf": {"coordination": 6.7, "bond_A": 2.126, "bader_charge_e": 2.73}, "O": {"coordination": 3.2, "bond_A": 2.104, "bader_charge_e": -1.32}}, "mean_anion_shifts_from_fluorite_A": {"tetragonal_along_a": 0.363, "polar_along_c": 0.294, "antipolar_along_c": 0.303}}, "gap_eV": {"r²SCAN+rVV10": 2.04, "HSE06": 3.04}}, "uniform_reversal": {"by the tetragonal structure": {"motion": "The threefold oxygens go back through their fluorite sites, and the same layers end polar.", "barrier_meV_per_formula_unit": {"r²SCAN+rVV10": 64.5, "r²SCAN": 55.5, "PBEsol": 61.2, "LDA": 72.8, "HSE06": 48.3}, "polarisation_uC_per_cm2": {"r²SCAN+rVV10": 54.0, "r²SCAN": 50.9, "PBEsol": 54.4, "LDA": 57.5}, "steepest_slope_as_a_field_there_and_back_MV_per_cm": {"r²SCAN+rVV10": [19.0, 12.4], "r²SCAN": [11.0], "PBEsol": [18.6, 11.5], "LDA": [21.7]}, "reversed_state's_energy_meV_per_formula_unit": {"r²SCAN+rVV10": 5.2, "r²SCAN": 5.2, "PBEsol": 4.3, "LDA": 4.3}, "r²SCAN+rVV10": {"tetragonal_minimum": "a distorted one, in which only 55% of the Hf and Zr that could have eight bonds keep them", "anions'_mean_travel_against_the_cations_A": 0.573, "effective_charge_of_an_anion_over_that_travel_e": -1.94, "images": {"charge_switched_uC_per_cm2": [0.0, 8.2, 14.8, 21.4, 28.5, 43.1, 57.1, 65.7, 76.8, 83.3, 91.5, 100.2, 108.0], "energy_meV_per_formula_unit": [0.0, 11.5, 35.6, 57.3, 64.5, 50.4, 36.6, 47.1, 58.9, 54.5, 39.0, 16.9, 5.2], "largest_force_left_eV_per_A": 0.08}}, "top": {"r²SCAN+rVV10": {"a_b_c_A": [5.252, 5.041, 5.058], "volume_per_cation_site_A3": 33.48, "by_element": {"Mo": {"coordination": 4.6, "bond_A": 1.849, "bader_charge_e": 2.85}, "Hf": {"coordination": 6.3, "bond_A": 2.114, "bader_charge_e": 2.73}, "O": {"coordination": 2.9, "bond_A": 2.086, "bader_charge_e": -1.33}}, "mean_anion_shifts_from_fluorite_A": {"tetragonal_along_a": 0.339, "polar_along_c": 0.135, "antipolar_along_c": 0.128}}, "gap_eV": {"r²SCAN+rVV10": 2.12, "HSE06": 3.12}}}, "with the layers changing roles": {"motion": "The spacer layers turn polar as the polar ones turn into spacers. Halfway is the Pbcn structure, or the tetragonal one where the antipolar shift vanishes.", "barrier_meV_per_formula_unit": {"r²SCAN+rVV10": 78.0, "r²SCAN": 50.6, "PBEsol": 76.0, "LDA": 122.2, "HSE06": 36.3}, "HSE06_along_the_band": {"about": "The r²SCAN+rVV10 top is image 8, where the start is 0. HSE06 was run on each inner image whose r²SCAN+rVV10 energy over the start is positive and exceeds 80% of HSE06's at that top, and its highest counts as its top. Its own path wasn't relaxed.", "energy_by_image_meV_per_formula_unit": {"2": 23.0, "3": 33.2, "4": 28.5, "5": 3.5, "6": -15.3, "7": 3.6, "8": 32.5, "9": 36.3, "10": 26.3}}, "another_way": "In r²SCAN+rVV10 this band keeps an antipolar shift halfway, as the Pbcn structure does. A second band to the same state, begun by the tetragonal structure, has a barrier of 75.0 meV per formula unit. So this route's other values aren't for the lowest way to that state.", "polarisation_uC_per_cm2": {"r²SCAN+rVV10": 56.3, "r²SCAN": 53.3, "PBEsol": 56.5, "LDA": 59.6}, "steepest_slope_as_a_field_there_and_back_MV_per_cm": {"r²SCAN+rVV10": [13.2, 12.4], "r²SCAN": [17.6], "PBEsol": [12.9, 12.1], "LDA": [18.2, 17.8]}, "reversed_state's_energy_meV_per_formula_unit": {"r²SCAN+rVV10": 7.3, "r²SCAN": 8.6, "PBEsol": 7.4, "LDA": 6.6}, "antipolar_shift_near_halfway_A": {"r²SCAN+rVV10": 0.41, "r²SCAN": 0.41, "PBEsol": 0.41, "LDA": 0.39}, "r²SCAN+rVV10": {"anions'_mean_travel_against_the_cations_A": 0.589, "effective_charge_of_an_anion_over_that_travel_e": -1.96, "images": {"charge_switched_uC_per_cm2": [0.0, 11.2, 23.7, 34.5, 42.3, 52.9, 58.5, 63.9, 73.8, 81.7, 92.0, 103.2, 112.7], "energy_meV_per_formula_unit": [0.0, 46.2, 69.9, 76.1, 66.1, 56.0, 65.7, 78.1, 70.3, 47.1, 20.3, 7.3], "largest_force_left_eV_per_A": 0.07}}, "top": {"r²SCAN+rVV10": {"a_b_c_A": [5.506, 4.984, 5.106], "volume_per_cation_site_A3": 35.03, "by_element": {"Mo": {"coordination": 4.8, "bond_A": 1.877, "bader_charge_e": 2.87}, "Hf": {"coordination": 5.7, "bond_A": 2.081, "bader_charge_e": 2.73}, "O": {"coordination": 2.7, "bond_A": 2.06, "bader_charge_e": -1.33}}, "mean_anion_shifts_from_fluorite_A": {"tetragonal_along_a": 0.494, "polar_along_c": -0.097, "antipolar_along_c": 0.329}}, "gap_eV": {"r²SCAN+rVV10": 2.3, "HSE06": 3.31}}}, "across the cation planes": {"motion": "The threefold oxygens go on through a plane of cations, by the Pbcm structure. That moves charge the opposite way to the other two routes.", "barrier_meV_per_formula_unit": {"r²SCAN+rVV10": 154.0, "r²SCAN": 166.5, "PBEsol": 153.2, "LDA": 150.0, "HSE06": 179.0}, "polarisation_uC_per_cm2": {"r²SCAN+rVV10": 68.5, "r²SCAN": 70.7, "PBEsol": 68.2, "LDA": 67.3}, "steepest_slope_as_a_field_there_and_back_MV_per_cm": {"r²SCAN+rVV10": [19.0, 22.3], "r²SCAN": [19.5, 23.7], "PBEsol": [19.6, 22.9], "LDA": [20.3, 22.4]}, "reversed_state's_energy_meV_per_formula_unit": {"r²SCAN+rVV10": 4.3, "r²SCAN": 4.1, "PBEsol": 3.5, "LDA": 3.8}, "r²SCAN+rVV10": {"anions'_mean_travel_against_the_cations_A": 0.685, "effective_charge_of_an_anion_over_that_travel_e": -2.06, "images": {"charge_switched_uC_per_cm2": [0.0, 8.6, 20.5, 35.1, 52.6, 72.2, 91.6, 108.4, 121.3, 130.5, 137.0], "energy_meV_per_formula_unit": [0.0, 11.7, 51.7, 104.9, 141.0, 153.8, 135.6, 96.1, 45.0, 11.8, 4.3], "largest_force_left_eV_per_A": 0.04}}, "top": {"r²SCAN+rVV10": {"a_b_c_A": [5.243, 4.95, 4.971], "volume_per_cation_site_A3": 32.25, "by_element": {"Mo": {"coordination": 5.4, "bond_A": 1.919, "bader_charge_e": 2.84}, "Hf": {"coordination": 6.3, "bond_A": 2.116, "bader_charge_e": 2.72}, "O": {"coordination": 3.0, "bond_A": 2.088, "bader_charge_e": -1.32}}, "mean_anion_shifts_from_fluorite_A": {"tetragonal_along_a": 0.375, "polar_along_c": 0.652, "antipolar_along_c": 0.647}}, "gap_eV": {"r²SCAN+rVV10": 1.94, "HSE06": 2.97}}}}, "easiest_uniform_route": {"r²SCAN+rVV10": "by the tetragonal structure", "r²SCAN": "with the layers changing roles", "PBEsol": "by the tetragonal structure", "LDA": "by the tetragonal structure", "HSE06": "with the layers changing roles", "note": "r²SCAN+rVV10 counts the second band with the layers changing roles. The other methods have only the first bands."}, "lowest_free_path_found": {"search": "PET-MAD relaxed 14 paths, towards 3 reversed states. The one that was kept, by its r²SCAN+rVV10 top, began as the route by the tetragonal structure, taken as a moving front. It has 3 high summits in PET-MAD, of which r²SCAN+rVV10 refined 1. No path began from the second, lower band with the layers changing roles, which might have led to a lower one.", "barrier_meV_per_formula_unit": {"r²SCAN+rVV10": 47.3, "r²SCAN": 42.7, "PBEsol": 42.7, "LDA": 43.8, "HSE06": 34.0}, "PET-MAD": {"deepest_well_on_the_way_under_both_polar_states_meV_per_formula_unit": 5}, "r²SCAN+rVV10": {"barrier_eV_per_cell": 1.51, "barrier_over_the_lowest_uniform_one": 0.73, "rows_of_oxygen_at_the_top": {"under a fifth of the way": 0, "on their way": 8, "over four fifths of the way": 0}}, "top": {"r²SCAN+rVV10": {"a_b_c_A": [5.208, 5.043, 5.059], "volume_per_cation_site_A3": 33.22, "by_element": {"Mo": {"coordination": 4.9, "bond_A": 1.874, "bader_charge_e": 2.84}, "Hf": {"coordination": 6.4, "bond_A": 2.122, "bader_charge_e": 2.73}, "O": {"coordination": 3.0, "bond_A": 2.096, "bader_charge_e": -1.33}}, "mean_anion_shifts_from_fluorite_A": {"tetragonal_along_a": 0.301, "polar_along_c": -0.056, "antipolar_along_c": -0.083}}, "gap_eV": {"r²SCAN+rVV10": 2.46, "HSE06": 3.48}}}, "changes": {"from": "HfO2, stress-free", "the barrier to uniform reversal by the tetragonal structure, in meV per formula unit": {"r²SCAN+rVV10": -21.1, "r²SCAN": -29.1, "PBEsol": -18.6, "LDA": -6.1, "HSE06": -31.9, "methods_agree_on_the_sign": "yes"}, "the barrier to uniform reversal with the layers changing roles, in meV per formula unit": {"r²SCAN+rVV10": -14.8, "r²SCAN": -14.9, "PBEsol": -14.3, "LDA": -12.4, "HSE06": -15.7, "methods_agree_on_the_sign": "yes"}, "the barrier to uniform reversal across the cation planes, in meV per formula unit": {"r²SCAN+rVV10": -13.7, "r²SCAN": -15.5, "LDA": -16.2, "HSE06": -21.1, "methods_agree_on_the_sign": "yes"}, "the barrier on the lowest free path found, in meV per formula unit": {"methods_agree_on_the_sign": "yes", "note": "The two paths lead to different reversed states, by different routes, which the methods can rank differently."}, "the polarisation that reverses by the tetragonal structure, in μC/cm²": {"r²SCAN+rVV10": 0.1, "r²SCAN": -1.3, "PBEsol": 0.0, "LDA": 0.6, "methods_agree_on_the_sign": "no"}, "the polarisation that reverses across the cation planes, in μC/cm²": {"r²SCAN+rVV10": 0.3, "r²SCAN": 1.4, "PBEsol": 0.5, "LDA": -0.1, "methods_agree_on_the_sign": "too close to tell"}}, "r²SCAN+rVV10_structure_at_the_top_by_the_tetragonal_structure": {"cell_A": [[10.505, 0.0, 0.0], [0.0, 10.082, 0.0], [0.0, 0.0, 10.116]], "fractional_positions": {"Mo": "0.9982 0.9957 0.0330; 0.2328 0.5124 0.2552", "Hf": "0.0144 0.0084 0.5063; 0.9977 0.2524 0.2605; 0.9872 0.2488 0.7601; 0.9815 0.5094 0.0259; 0.0030 0.5180 0.4995; 0.0023 0.7481 0.7705; 0.2494 0.0096 0.2631; 0.2357 0.9955 0.7579; 0.2663 0.2451 0.0152; 0.2587 0.2473 0.5148; 0.2211 0.4928 0.7589; 0.2695 0.7366 0.0006; 0.2519 0.7417 0.4982; 0.5069 0.0017 0.0120; 0.5001 0.9963 0.5144; 0.5090 0.2514 0.2704; 0.4921 0.2516 0.7550; 0.5154 0.5089 0.9972; 0.5149 0.5001 0.5075; 0.4882 0.7424 0.2512; 0.4851 0.7369 0.7461; 0.7337 0.9950 0.2754; 0.7326 0.0092 0.7611; 0.7527 0.2512 0.0070; 0.7654 0.2432 0.5060; 0.7401 0.5156 0.2560; 0.7474 0.5127 0.7581; 0.7625 0.7576 0.0226; 0.7716 0.7522 0.5231", "O": "0.1540 0.1493 0.1508; 0.1114 0.1493 0.3946; 0.1446 0.1419 0.6519; 0.0802 0.0884 0.9014; 0.0843 0.4017 0.1595; 0.1756 0.3978 0.3935; 0.0830 0.3908 0.6420; 0.1575 0.3411 0.8834; 0.1578 0.6256 0.1399; 0.1166 0.6313 0.3878; 0.1430 0.6435 0.6447; 0.1023 0.6047 0.8962; 0.0983 0.9080 0.1381; 0.1695 0.9031 0.4115; 0.0771 0.8989 0.6602; 0.1693 0.8470 0.8787; 0.4054 0.1269 0.1479; 0.3566 0.1079 0.4000; 0.3916 0.1140 0.6474; 0.3380 0.0946 0.9061; 0.3236 0.3761 0.1784; 0.4214 0.3458 0.4260; 0.3356 0.3590 0.6689; 0.4173 0.3481 0.9256; 0.3965 0.6152 0.1214; 0.3479 0.6047 0.3612; 0.3915 0.6175 0.6090; 0.3566 0.6031 0.8681; 0.3340 0.8611 0.1560; 0.4129 0.8454 0.4103; 0.3333 0.8584 0.6543; 0.4255 0.8432 0.9154; 0.6571 0.1362 0.1431; 0.6044 0.1232 0.3912; 0.6402 0.1412 0.6349; 0.5921 0.1394 0.8894; 0.5834 0.3942 0.1525; 0.6648 0.3755 0.3951; 0.5878 0.3967 0.6614; 0.6653 0.3973 0.9050; 0.6372 0.6421 0.1292; 0.5948 0.6213 0.3719; 0.6416 0.6345 0.6309; 0.6075 0.6403 0.8764; 0.5835 0.8939 0.1684; 0.6560 0.8811 0.4211; 0.5794 0.8957 0.6717; 0.6731 0.9095 0.9273; 0.9127 0.1315 0.1151; 0.8601 0.1220 0.3688; 0.8922 0.1138 0.6288; 0.8418 0.1320 0.8742; 0.8395 0.3655 0.1529; 0.9227 0.3585 0.4101; 0.8343 0.3572 0.6581; 0.9097 0.3717 0.9019; 0.8750 0.6208 0.1404; 0.8396 0.6021 0.4071; 0.9009 0.6157 0.6451; 0.8542 0.6317 0.8896; 0.8420 0.8912 0.1558; 0.9020 0.8701 0.4473; 0.8277 0.8445 0.7061; 0.9303 0.8628 0.9364"}}, "notes_on_the_results": {"doubts": ["The free path's top lies at 0.78 eV a cell in PET-MAD and 1.52 in r²SCAN+rVV10, where an atom has moved 0.36 Å from the path. So the search is a poor guide here, and it wasn't tested that this saddle still joins the two states."]}, "run_times": ["tighter r²SCAN+rVV10 relaxations of the phases in our DFT code, 15 runs (95 atoms): 87 to 624 s each on 8 vCPUs (AMD EPYC, Intel Xeon).", "one route's r²SCAN+rVV10 relaxations and elastic bands in our DFT code, with starts and steps from PET-MAD, 5 runs (95 atoms): 920 to 2,634 s each on 8 vCPUs (AMD EPYC).", "a search for paths with PET-MAD, and its r²SCAN+rVV10 saddles in our DFT code, 2 runs (95 atoms): 1,264 to 2,415 s each on 16 vCPUs (AMD EPYC).", "r²SCAN+rVV10 single points in our DFT code, with a search for lower electronic states and Bader charges (95 atoms): 1,206 s on 16 vCPUs (AMD EPYC).", "the phases, bands and saddle relaxed again in r²SCAN, in our DFT code, with steps from PET-MAD (95 atoms): 3,480 s on 8 vCPUs (AMD EPYC).", "tighter r²SCAN relaxations of the phases in our DFT code (95 atoms): 497 s on 8 vCPUs (Intel Xeon).", "r²SCAN single points in our DFT code, with a search for lower electronic states (95 atoms): 692 s on 16 vCPUs (AMD EPYC).", "the phases, bands and saddle relaxed again in PBEsol, in our DFT code, with steps from PET-MAD (95 atoms): 1,944 s on 8 vCPUs (AMD EPYC).", "tighter PBEsol relaxations of the phases in our DFT code (95 atoms): 792 s on 8 vCPUs (Intel Xeon).", "PBEsol single points in our DFT code, with a search for lower electronic states (95 atoms): 142 s on 16 vCPUs (AMD EPYC).", "the phases, bands and saddle relaxed again in LDA, in our DFT code, with steps from PET-MAD (95 atoms): 3,074 s on 8 vCPUs (AMD EPYC).", "tighter LDA relaxations of the phases in our DFT code (95 atoms): 514 s on 8 vCPUs (Intel Xeon).", "LDA single points in our DFT code, with a search for lower electronic states (95 atoms): 165 s on 16 vCPUs (AMD EPYC).", "HSE06 single points in our DFT code, with a search for lower electronic states (95 atoms): 79 s on one H200.", "r²SCAN+rVV10 single points in our DFT code, with a search for lower electronic states and Berry phases (95 atoms): 1,438 s on 16 vCPUs (AMD EPYC).", "r²SCAN single points in our DFT code, with a search for lower electronic states and Berry phases (95 atoms): 1,813 s on 16 vCPUs (AMD EPYC).", "PBEsol single points in our DFT code, with a search for lower electronic states and Berry phases (95 atoms): 436 s on 16 vCPUs (AMD EPYC).", "LDA single points in our DFT code, with a search for lower electronic states and Berry phases (95 atoms): 398 s on 16 vCPUs (AMD EPYC).", "r²SCAN+rVV10 single points in our DFT code, with a search for lower electronic states, 3 runs (95 atoms): 153 to 227 s each on 16 vCPUs (AMD EPYC).", "HSE06 single points in our DFT code, with a search for lower electronic states (95 atoms): 92 s on one H100."]}